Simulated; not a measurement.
{"formula": "Hg4TeSeS2", "space_group": "I-42m", "property": "Bader charges", "method": {"name": "r²SCAN+rVV10, with Bader's analysis of the density", "program": "our DFT code", "known_error": "In our tests on over 100 crystals, our DFT code's and VASP's mean charges of an element differed by 0.01 e in the median, and by about 0.3 e at most, in perchlorates, where our DFT code's match a calculation with all the electrons."}, "notes": ["A Bader charge is not an oxidation state: in a salt it's usually smaller, and in an alloy it also counts how the atoms share the space.", "Our own script averages the atoms' charges, and gives any maximum of the density on a bond between two like atoms of a non-metal or metalloid to those atoms.", "Electrons between the atoms, as in an electride, count as an atom's unless the density has a maximum there.", "The values leave out spin–orbit coupling."], "caution": "The crystal's structure or ground state is in some doubt; see the notes after the results.", "values": {"mean_charges_e": {"Hg": 0.44, "Te": -0.14, "Se": -0.44, "S": -0.59}, "mean_basin_volumes_Å3": {"Hg": 26.8, "Te": 37.4, "Se": 30.4, "S": 26.8}}, "structure": {"cell": {"a": 6.117, "c": 12.222}, "sites": [["Hg", "8i", 0.2406, 0.2406, 0.3649], ["Te", "2a", 0, 0, 0], ["Se", "2b", 0, 0, 0.5], ["S", "4d", 0, 0.5, 0.25]], "relaxed_in": "r²SCAN+rVV10", "starting_structure": "a calculated one from the Alexandria database"}, "ground_state": {"method": "r²SCAN+rVV10", "program": "our DFT code", "energy_above_hull_meV_per_atom": 45, "magnetic_order": "none"}, "notes_on_the_results": {"notes": ["The remaining notes are on the crystal's structure and ground state.", "The ground state's bands, in r²SCAN+rVV10, touch or overlap only slightly, and that functional can close a real gap."]}, "run_times": {"this_property": ["Our DFT code, r²SCAN+rVV10 single point with Bader charges (8 atoms, 392 k-points): 25 s on 4 vCPUs (AMD EPYC)."]}}